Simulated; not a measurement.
{"formula": "ZrO2", "space_group": "Pnma", "property": "spin–orbit splittings at the band edges", "method": {"name": "r²SCAN with spin–orbit coupling", "program": "dft", "known_error": "In our tests on 11 semiconductors with no atom heavier than tellurium, r²SCAN's split-off energies were typically 5% under the measured ones (in Carrier and Wei, arXiv:cond-mat/0403409), while its gaps are usually too narrow, and its spin splittings have had only one test against measurement (Sakano et al., arXiv:1205.3005)."}, "notes": ["The bands, and so the gap, were made self-consistent with spin–orbit coupling, with no atom moved.", "The crystal has an inversion, which with time reversal keeps every level twofold, so no band's spins are split.", "Coordinates of k are in the reciprocal axes of the conventional cell.", "The remaining notes are on the crystal's structure and ground state.", "A real form can lie above another if it is made at high pressure or temperature. DFT can also misrank two forms, as r²SCAN puts rutile above anatase, and hcp Co above bcc.", "The gap in r²SCAN is typically 20 to 30% too narrow, by our tests."], "structure": {"cell": {"a": 7.677, "b": 3.446, "c": 5.418}, "sites": [["Zr", "4c", 0.1693, 0.25, 0.1446], ["O", "4c", 0.3565, 0.25, 0.8703], ["O", "4c", 0.3901, 0.25, 0.392]], "relaxed_in": "r²SCAN", "starting_structure": "a calculated one from the Alexandria database"}, "values": {"r²SCAN_gap_without_the_coupling_eV": 4.68, "r²SCAN_gap_with_the_coupling_eV": 4.68, "valence_top_at": "near k = (0, 0.39, 0)", "conduction_bottom_at": "Γ", "valence_spin_splitting_meV": 0, "valence_spin_splitting_coefficient_α_eV_Å": 0, "conduction_spin_splitting_meV": 0, "conduction_spin_splitting_coefficient_α_eV_Å": 0}, "measured": ["Measured on ZrO2 (phase not stated): band gap 5.8 eV.", "Measured on ZrO2 (phase not stated): band gap 5.8 eV (gate oxide)."], "ground_state": {"method": "r²SCAN", "program": "dft", "energy_above_hull_meV_per_atom": 27, "magnetic_order": "none"}, "notes_on_the_results": {"notes": ["Without the coupling, neither edge is a threefold level that lies clear of the other bands, so no split-off energy is given.", "The remaining notes are on the crystal's structure and ground state.", "The crystal lies 27 meV per atom above another structure of this formula, a measured one (COD 2300296) in space group P2_1/c."]}, "run_times": {"this_property": ["r²SCAN+SOC single point with band energies (12 atoms, 60 k-points, with a search for the band edges over many further k-points): 9 s on 16 vCPUs (AMD EPYC)."]}}